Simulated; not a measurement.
{"formula": "La2MnSnO6", "space_group": "R-3", "property": "refractive index and optical absorption", "method": {"name": "r²SCAN+U by independent particles, moved to HSE06's gap, without excitons, local fields, phonons or spin–orbit coupling", "program": "dft", "known_error": "We have no test on magnets, and in our tests on 54 other crystals with direct gaps over 1.2 eV, it missed the refractive index measured below the gap by 3% on average."}, "notes": ["In a magnet one shift for all transitions is crude, and those within an ion's own shell, which colour many such crystals, are missing. r²SCAN+U misplaces the f levels of La, so the transitions from or to them are unreliable.", "The onsets share the error of HSE06's gap. In our tests on eight chalcogenides of divalent manganese, HSE06 missed the measured gap by 0.3 eV on average, and was about 1 eV too narrow in the one oxide.", "The remaining notes are on the crystal's structure and ground state.", "In our tests on oxides of divalent Mn or Ni, the gap in r²SCAN with a U was mostly too narrow, by up to 1.8 eV.", "r²SCAN+U can choose the wrong magnetic order, or give one to a crystal that really has none."], "caution": "Some of these results are doubtful; see the notes after them.", "structure": {"cell": {"a": 5.813, "c": 13.836}, "sites": [["La", "6c", 0, 0, 0.2534], ["Mn", "3a", 0, 0, 0], ["Sn", "3b", 0, 0, 0.5], ["O", "18f", 0.0141, 0.4136, 0.2507]], "relaxed_in": "r²SCAN+U (U = 1.7 eV on Mn)", "starting_structure": "a calculated one from the Alexandria database"}, "values": {"refractive_index_at_long_wavelengths": 2.07, "electronic_permittivity": 4.27, "refractive_index_at_589_nm": 2.12, "refractive_index_at_589_nm_by_polarisation": {"across c": 2.14, "along c": 2.06}, "birefringence_at_long_wavelengths": 0.084, "birefringence_at_589_nm": 0.09, "abbe_number": 31, "onset_of_direct_absorption_at_1_per_μm_eV": 3.97, "onset_above_band_gap_eV": 0.51, "onset_of_direct_absorption_at_10_per_μm_eV": 4.38, "direct_absorption_at_589_nm_per_μm": 0, "efficiency_of_an_ideal_solar_cell_0.5_μm_thick_by_direct_absorption_percent": 0.3}, "ground_state": {"method": "r²SCAN+U", "program": "dft", "energy_above_hull_meV_per_atom": 20, "magnetic_order": "antiferromagnetic"}, "notes_on_the_results": {"notes": ["Every transition is moved up by 0.83 eV, which makes the least direct gap 3.46 eV, as in HSE06. That is also its band gap.", "The transition across r²SCAN+U's least direct gap is forbidden or nearly so: its Kane energy 2|p|²/m is under 0.01 eV. The first transition at that point whose mean Kane energy is 1 eV or more lies 2.26 eV higher.", "Direct absorption that is under 1 per μm, but can still matter in a thick piece, begins at the least direct gap of 3.46 eV.", "Some polarisation reaches 1 per μm at 3.75 eV, and at 4.15 eV all of them do, a spread of 0.40 eV. By axis, it is first reached at 3.85 eV across c and 4.08 eV along c.", "Up to 10 eV, the mean ε₂, smoothed, has peaks of 1.2 at 4.5 eV and 6.3 at 8.7 eV.", "The order of its spins splits polarisations that the given structure makes alike, so the spread of the onsets is unsure, and the birefringence may owe something to that order."]}, "run_times": {"this_property": ["HSE06 single point with band energies (20 atoms, 24 k-points, bands at 5 k-points, spin-polarised): 65 s on 16 vCPUs (AMD EPYC).", "r²SCAN+U single point with independent-particle optics, 2 runs (20 atoms, 162 k-points, spin-polarised): 71 s (1 k-point for the optics, 90 empty bands) and 36 min (117 empty bands) on 16 vCPUs (AMD EPYC).", "Together these used 10 vCPU-hours."]}}